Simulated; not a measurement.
{"fragment": "SiBrCl3", "formula": "SiBrCl3", "face": "C54-TiSi₂(111)", "about": "Part of a network of reactions for the thermal atomic layer deposition of TiSi2 on itself. The slab was cut from the crystal at rev-vdW-DF2's lattice (a = 4.805, b = 8.267, c = 8.541 Å), and is 6.9 Å thick, with its lowest 42% of atoms held and Si outermost. In rev-vdW-DF2 it had the lowest surface energy of 26 endings of 9 low-index faces that aren't polar, each in its smallest cell, at chemical potentials midway between those of the film's equilibria with its two neighbouring solids. In rev-vdW-DF2's tests of this slab with Cl, CO and an adatom, a finer k-mesh than the energies' moved an energy of adsorption by up to 0.01 eV (1.1%), a wider cell (where the site was the same) by 0.006 eV (0.5%), and more held layers by 0.04 eV (3.5%), where the percentages are of those energies' mean size. The film is taken to be this form of the crystal, though it may grow in another, or be amorphous.", "method": "Plane-wave PAW DFT. rev-vdW-DF2 made the structures and vibrations, from starts that learned potentials proposed, and r²SCAN+rVV10, optB88-vdW and RPBE are single points on those structures. optB88-vdW is close kin to rev-vdW-DF2, so their agreement shows little, and RPBE has no dispersion, so it binds large fragments too weakly. A star marks what is adsorbed. Each fragment is alone in its cell on a clean face, where a film that grows is crowded and rough. Energies are electronic, with no zero-point energy unless they say so. The slab is Ti24Si48, with its lowest 30 atoms held, in a cell of 1.36 nm² by 25 Å, with a dipole correction. Its k-mesh is 2×2 shifted for structures and 3×3 for energies, which are extrapolated from a Gaussian smearing of 0.2 eV. Each energy had a search for lower electronic states. rev-vdW-DF2's also tested for a magnet, and the other methods have spin only where it found one. Free molecules and solids were relaxed in rev-vdW-DF2 too, in cells and meshes of their own, and each method has one cutoff for them and the slab. Atoms count as bonded within 1.22 times the sum of their covalent radii plus 0.1 Å, and hollows of different stacking aren't told apart. Wavenumbers are with the slab held still, so by the reduced mass the stretch of a bond to one of its atoms is too low, by up to about half where that atom is much the lighter.", "search": "The learned potential PET-MAD relaxed 112 starts, which were made by bringing the free molecule down onto the face, so a form that lies behind a barrier isn't among them. It then tried 96 changes to the lowest. Another learned potential relaxed 144 more starts. DFT relaxed 5 of the proposed structures.", "known_errors": ["Against 9 binding energies of H, O and small molecules on Ru, Rh and Ir, derived from measurements, the mean absolute error was 0.33 eV (29% of the mean size) in rev-vdW-DF2, 0.49 (43%) in r²SCAN+rVV10, 0.33 (29%) in optB88-vdW and 0.29 (25%) in RPBE. In rev-vdW-DF2, all of them were too strong. RPBE's error is mostly that of NH₃ and two alkanes, which it binds too weakly or not at all. In rev-vdW-DF2, 7 differences between them of over 0.2 eV (0.61 on average) were 25% off, and 100% had the right sign. So rev-vdW-DF2 missed our pass mark (0.2 eV and 25%, with differences under 50% off and 85% right in sign). Trends between faces are barely tested. No measured case had a halogen, a precursor or a large ligand, or was on Mo or a compound.", "A random 75 early fragments were searched again, about three times as hard and from another seed. In rev-vdW-DF2 that found a state over 0.1 eV lower (3% of a mean formation energy) in 6 of them, by at most 0.8 eV. The larger ones among them had had about 50 to 65 starts on PET-MAD, where later ones have 112."], "adsorption_energy_eV": {"reaction": "SiBrCl3(g) → SiBrCl3*", "rev-vdW-DF2": -0.41, "r²SCAN+rVV10": -0.42, "optB88-vdW": -0.53, "RPBE": 0.23, "range": "0.76 eV, 191% of their mean size (0.12 eV without RPBE)", "signs": "differ, but only by RPBE's"}, "formation_energy_eV": {"reaction": "3 HCl(g) + SiH4(g) + HBr(g) → SiBrCl3* + 4 H2(g)", "rev-vdW-DF2": -3.52, "r²SCAN+rVV10": -3.69, "optB88-vdW": -3.73, "RPBE": -2.48, "range": "1.25 eV, 37% of their mean size (0.21 eV without RPBE)", "signs": "agree"}, "desorption": {"about": "Whole, by detailed balance with an ideal gas, assuming that every collision sticks with no barrier, on 15 sites a nm². It may react sooner. The adsorbate's atoms vibrate harmonically on a rigid slab, with imaginary modes and those under 50 cm⁻¹ raised to that, which understates the entropy of what is loosely bound.", "°C": [200, 300, 400], "rev-vdW-DF2_zero_point_change_on_adsorbing_eV": 0.02, "free_energy_of_adsorption_at_10_Pa_eV": {"rev-vdW-DF2": [0.85, 1.1, 1.34], "r²SCAN+rVV10": [0.84, 1.09, 1.33], "optB88-vdW": [0.74, 0.98, 1.23]}, "log10_rate_constant_per_s": {"rev-vdW-DF2": [12.8, 13.3, 13.7], "r²SCAN+rVV10": [12.7, 13.3, 13.7], "optB88-vdW": [11.6, 12.3, 12.9], "range": [1.2, 1.0, 0.8]}, "unbound_at_this_structure_or_too_weakly_bound_for_a_rate_in": ["RPBE"]}, "in_rev-vdW-DF2": {"bonded": "no bond to the slab", "bonds_to_the_slab_Å": "none, and the nearest contact is 3.85 Å", "own_bonds_Å": {"Cl1–Si2": 2.04, "Si2–Cl3": 2.04, "Si2–Cl4": 2.04, "Si2–Br5": 2.21}, "bader_charge_e": -0.05, "bader_charges_e": {"Cl1": -0.73, "Si2": 2.77, "Cl3": -0.73, "Cl4": -0.71, "Br5": -0.65}, "work_function_eV": {"clean": 4.68, "with_it": 4.63}, "largest_move_of_a_slab_atom_Å": 0.01, "wavenumbers_cm-1": "7 13 19 27 28 32 122 123 176 190 192 343 516 572 586", "structure_Å": "Cl1 0.00 0.00 3.00; Si2 -1.66 -0.93 3.73; Cl3 -3.32 0.12 3.17; Cl4 -1.56 -0.98 5.77; Br5 -1.78 -2.98 2.93"}, "run_times": ["a search for a fragment's poses with the learned potential PET-MAD (77 atoms): 352 s on 16 vCPUs (AMD EPYC).", "relaxations with a learned potential, and not DFT (77 atoms): 16 s on one shared H100.", "rev-vdW-DF2 relaxation of a slab, 6 runs (72 to 77 atoms): 25 to 229 s each on 16 vCPUs (AMD EPYC).", "rev-vdW-DF2 single point on a slab, with a search for lower electronic states, 3 runs (72 to 77 atoms): 14 to 293 s each on 16 vCPUs (AMD EPYC).", "r²SCAN+rVV10 single point on a slab, with a search for lower electronic states, 2 runs (72 to 77 atoms): 85 to 120 s each on 16 vCPUs (AMD EPYC).", "optB88-vdW single point on a slab, with a search for lower electronic states, 2 runs (72 to 77 atoms): 27 to 47 s each on 16 vCPUs (AMD EPYC).", "RPBE single point on a slab, with a search for lower electronic states, 2 runs (72 to 77 atoms): 19 to 46 s each on 16 vCPUs (AMD EPYC).", "rev-vdW-DF2 force constants of an adsorbate by finite differences in the DFT code (77 atoms): 370 s on 16 vCPUs (AMD EPYC)."]}